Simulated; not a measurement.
{"formula": "Ga2O3", "space_group": "C2/m", "property": "the elastic constants, and the bulk, shear and Young's moduli", "method": {"name": "small strains, starting from the crystal as relaxed in revTPSS", "program": "VASP 6.6.1", "run_in": "revTPSS", "as_run": ["VASP strained the relaxed crystal, in revTPSS."], "in_general": "The cell is strained slightly along each independent direction, its atoms are relaxed, and the elastic constants are read from the stresses, in the ground state's own method and magnetic order. The moduli are Hill's means for a dense polycrystal at 0 K. They say how a perfect crystal gives at first, and nothing of when it yields or breaks. Our DFT code, VASP or ABINIT gives the forces and stresses, and our own scripts fit the constants to them. Outside our DFT code they also relax the atoms, and they correct VASP's stress for its cutoff."}, "notes": ["VASP strained the relaxed crystal, in revTPSS."], "values": {"bulk_modulus_in_GPa": 165, "shear_modulus_in_GPa": 69, "Young's_modulus_in_GPa": 181}, "structure": {"cell": {"a": 12.32, "b": 3.066, "c": 5.854, "beta": 103.81}, "sites": [["Ga", "4i", 0.0913, 0, 0.2965], ["Ga", "4i", 0.3411, 0, 0.1849], ["O", "4i", 0.1669, 0, 0.6107], ["O", "4i", 0.1727, 0, 0.0613], ["O", "4i", 0.4961, 0, 0.7546]], "relaxed_in": "revTPSS", "starting_structure": "a measured one from the Crystallography Open Database"}, "notes_on_the_results": {"notes": ["Elastic constants in GPa (atoms relaxed under strains of about 1%, x along a and y in the plane of a and b): C₁₁ = 208, C₁₂ = 111, C₁₃ = 134, C₂₂ = 320, C₂₃ = 85.2, C₃₃ = 317, C₄₄ = 52.6, C₅₅ = 61.8, C₆₆ = 87.1, C₁₅ = −19.2, C₂₅ = 9.7, C₃₅ = 6.1, C₄₆ = 18.7.", "A polycrystal, by Hill's mean: bulk modulus 165 GPa, shear modulus 68.8 GPa, Young's modulus 181 GPa, Poisson's ratio 0.32."]}, "run_times": {"this_calculation": ["The learned potential PET-OMat, finite-difference Hessian to precondition DFT's relaxation, 9 runs (10 atoms): 10 to 13 s each on 4 vCPUs (Intel Xeon), summing to 1.7 min.", "VASP, revTPSS relaxation in a fixed cell for the elastic constants, 9 runs (10 atoms, 200 k-points): from 2.7 min to 4.4 min (both of those: 3 steps) on 16 vCPUs, summing to 31 min.", "Together these used 8.4 vCPU-hours."]}}